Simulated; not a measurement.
{"formula": "RaAuO2", "space_group": "C2/m", "property": "refractive index and optical absorption", "method": {"name": "r²SCAN by independent particles, moved to HSE06's gap, without excitons, local fields, phonons or spin–orbit coupling", "program": "dft", "known_error": "In our tests on 54 crystals with direct gaps over 1.2 eV, it missed the refractive index measured below the gap by 3% on average, while Abbe numbers were about a quarter too high, and absorption near the edge was often only half the measured."}, "notes": ["If p, d or f levels of Au form a band edge, spin–orbit coupling mixes them, which can brighten a weak or forbidden transition, though not one that parity forbids, and can shrink the spread between polarisations.", "The onsets share the error of HSE06's gap. In our one test on a compound with trivalent Cu, Ag or Au, the mixed-valent AgO, HSE06's gap was a few tenths of an eV narrower than the measured one, though it often overstates other metals' gaps between d levels.", "Coordinates of k are in the reciprocal axes of the conventional cell.", "The remaining notes are on the crystal's structure and ground state.", "Nearly all the compounds of Ra from which the hull is built are copies of like elements' compounds, so a missing competing phase is likelier than usual.", "In our tests on compounds of Rh, Ir, Pd, Pt or Au with oxygen or a halogen, the gap in r²SCAN was typically 30 to 50% narrower than HSE06's, which may itself be too wide."], "caution": "Some of these results are doubtful; see the notes after them.", "structure": {"cell": {"a": 7.457, "b": 10.336, "c": 3.995, "beta": 90.29}, "sites": [["Ra", "4e", 0.25, 0.25, 0], ["Au", "2c", 0, 0, 0.5], ["Au", "2d", 0, 0.5, 0.5], ["O", "4h", 0, 0.195, 0.5], ["O", "4i", 0.2523, 0, 0.706]], "relaxed_in": "r²SCAN", "starting_structure": "a guess, made by putting other elements into another crystal's structure, with its cell estimated from like compounds, by learned potentials and a fit to DFT's volumes"}, "values": {"refractive_index_at_long_wavelengths": 2.23, "electronic_permittivity": 4.99, "refractive_index_at_589_nm": 2.35, "refractive_index_at_589_nm_by_polarisation": {"at 8° from c": 2.1, "along b": 2.38, "nearly perpendicular to the bc plane": 2.54}, "birefringence_at_long_wavelengths": 0.346, "birefringence_at_589_nm": 0.44, "abbe_number": null, "onset_of_direct_absorption_at_1_per_μm_eV": 3.14, "onset_above_band_gap_eV": 0.72, "onset_of_direct_absorption_at_10_per_μm_eV": 3.77, "direct_absorption_at_589_nm_per_μm": 0, "efficiency_of_an_ideal_solar_cell_0.5_μm_thick_by_direct_absorption_percent": 2.7}, "ground_state": {"method": "r²SCAN", "program": "dft", "energy_above_hull_meV_per_atom": 35, "magnetic_order": "none"}, "notes_on_the_results": {"notes": ["Every transition is moved up by 1.18 eV, which makes the least direct gap 2.82 eV, as in HSE06. The band gap in HSE06 is 2.43 eV, and without phonons nothing is absorbed between the two.", "The transition across r²SCAN's least direct gap, at the zone-boundary point k = (0, 1, 0), is forbidden or nearly so: its Kane energy 2|p|²/m is under 0.01 eV. No transition at that point up to 3.0 eV higher has a mean Kane energy of 1 eV.", "Direct absorption that is under 1 per μm, but can still matter in a thick piece, begins at the least direct gap of 2.82 eV.", "Some polarisation reaches 1 per μm at 3.11 eV, and at 3.55 eV all of them do, a spread of 0.43 eV. The first polarisation lies along b and the last along c, 90° apart. In between, the strongest absorption falls back to 1.9 per μm, at 3.38 eV.", "Up to 10 eV, the mean ε₂, smoothed by 0.1 eV, has peaks of 7.4 at 4.2 eV, 4.3 at 5.4 eV and 4.4 at 6.3 eV.", "The mean index rises by 0.0984 from 656 to 486 nm, for an Abbe number of 13.7, which doesn't count, since with phonons the crystal would absorb some of that light across its indirect gap.", "Sunlight (AM1.5G) offers 7.1 mA/cm² above the band gap of 2.43 eV, of which a film 500 nm thick on a mirror, with no reflection at its front, absorbs 1.4 by direct transitions. With only the radiative loss of a perfect absorber with that gap, a film's efficiency would be 2.7%. With so indirect a gap a real film also absorbs with a phonon's help, as silicon does, and could be far more efficient.", "In hindsight, the test on AgO probably shows no error of HSE06's."]}, "run_times": {"this_property": ["HSE06 single point with band energies (8 atoms, 128 k-points, bands at 2 k-points): 34 s on 16 vCPUs (Intel Xeon).", "r²SCAN single point with independent-particle optics, 2 runs (8 atoms, 120 k-points): 25 s (1 k-point for the optics, 24 empty bands) and 9.6 min (41 empty bands, k·p interpolation between the k-points) on 4 vCPUs (Intel Xeon).", "Together these used 49 vCPU-minutes."]}}